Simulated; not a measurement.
{"formula": "FeIn2AlO6", "space_group": "R3", "property": "infrared spectrum", "method": {"name": "r²SCAN+U (U = 2.5 eV on Fe), from the harmonic vibrations at Γ and the Born charges, with those charges from Berry phases, and with the electronic permittivity in HSE06", "program": "dft", "known_error": "In our tests of r²SCAN on 200 measured infrared and Raman lines of 41 crystals, half of the frequencies were within 1.6% and nine in ten within 7%, soft ones worst, but no intensity was compared with a measurement; none of those tests was on a magnet."}, "notes": ["In our tests HSE06's electronic permittivity was 5% below the measured one in MnO, and 7 to 25% below PBEsol+U's in four oxides.", "By symmetry, the optical modes are 9A + 9E, seen in both Raman and infrared spectra.", "Only a few kinds of bond are examined in naming a mode's motion, so it may also stretch others.", "The magnetic order has less symmetry than the atoms, and the modes are averaged over its domains, so any splitting that it causes is left out.", "The lines are at their harmonic, transverse frequencies. Stability away from Γ wasn't calculated. Intensities are areas, averaged over directions and for a mole of the formula as it's written. A relative one has the largest as 100. Brackets give the direction of the field that is absorbed. Only the main shares of the kinetic energy are given.", "The remaining notes are on the crystal's structure and ground state.", "In our tests on oxides, the gap in r²SCAN with a U missed measured ones by 0.5 eV on average, and was about as often too wide as too narrow.", "r²SCAN+U can choose the wrong magnetic order, or give one to a crystal that really has none."], "structure": {"cell": {"a": 5.222, "c": 13.735}, "sites": [["Fe", "3a", 0, 0, 0], ["In", "3a", 0, 0, 0.2173], ["In", "3a", 0, 0, 0.7218], ["Al", "3a", 0, 0, 0.5046], ["O", "9b", 0.0031, 0.3854, 0.77], ["O", "9b", 0.0255, 0.6292, 0.2655]], "relaxed_in": "r²SCAN+U (U = 2.5 eV on Fe)", "starting_structure": "a calculated one from the Alexandria database"}, "values": {"infrared_active_lines": 18, "strongest_line_cm-1": 480, "its_intensity_km_per_mol": 2160, "total_intensity_km_per_mol": 8464, "highest_polar_longitudinal_frequency_cm-1": 701, "lines": [{"frequency_cm-1": 146, "symmetry": "A (∥ c)", "relative_intensity": 0, "raman_active": true, "kinetic_energy": "In 85%"}, {"frequency_cm-1": 185, "symmetry": "E (⊥ c)", "relative_intensity": 0, "raman_active": true, "kinetic_energy": "In 89%"}, {"frequency_cm-1": 205, "symmetry": "A (∥ c)", "relative_intensity": 13, "raman_active": true, "kinetic_energy": "In 43%, O 27%, Fe 22%"}, {"frequency_cm-1": 235, "symmetry": "E (⊥ c)", "relative_intensity": 3, "raman_active": true, "kinetic_energy": "Fe 53%, In 31%"}, {"frequency_cm-1": 276, "symmetry": "E (⊥ c)", "relative_intensity": 22, "raman_active": true, "kinetic_energy": "O 83%"}, {"frequency_cm-1": 280, "symmetry": "A (∥ c)", "relative_intensity": 58, "raman_active": true, "kinetic_energy": "O 47%, Fe 45%", "motion": "stretches Fe–O"}, {"frequency_cm-1": 313, "symmetry": "E (⊥ c)", "relative_intensity": 35, "raman_active": true, "kinetic_energy": "O 80%"}, {"frequency_cm-1": 356, "symmetry": "E (⊥ c)", "relative_intensity": 19, "raman_active": true, "kinetic_energy": "O 66%, Al 32%"}, {"frequency_cm-1": 403, "symmetry": "A (∥ c)", "relative_intensity": 17, "raman_active": true, "kinetic_energy": "Al 72%, O 17%", "motion": "stretches Al–O"}, {"frequency_cm-1": 411, "symmetry": "E (⊥ c)", "relative_intensity": 77, "raman_active": true, "kinetic_energy": "O 79%"}, {"frequency_cm-1": 435, "symmetry": "A (∥ c)", "relative_intensity": 4, "raman_active": true, "kinetic_energy": "O 92%"}, {"frequency_cm-1": 480, "symmetry": "E (⊥ c)", "relative_intensity": 100, "raman_active": true, "kinetic_energy": "O 57%, Al 38%", "motion": "stretches Al–O"}, {"frequency_cm-1": 492, "symmetry": "A (∥ c)", "relative_intensity": 24, "raman_active": true, "kinetic_energy": "O 97%"}, {"frequency_cm-1": 528, "symmetry": "E (⊥ c)", "relative_intensity": 9, "raman_active": true, "kinetic_energy": "O 95%"}, {"frequency_cm-1": 535, "symmetry": "A (∥ c)", "relative_intensity": 9, "raman_active": true, "kinetic_energy": "O 98%", "motion": "stretches Fe–O and Al–O"}, {"frequency_cm-1": 584, "symmetry": "A (∥ c)", "relative_intensity": 0, "raman_active": true, "kinetic_energy": "O 100%"}, {"frequency_cm-1": 625, "symmetry": "E (⊥ c)", "relative_intensity": 0, "raman_active": true, "kinetic_energy": "O 98%"}, {"frequency_cm-1": 670, "symmetry": "A (∥ c)", "relative_intensity": 0, "raman_active": true, "kinetic_energy": "O 98%", "motion": "stretches Fe–O and Al–O"}]}, "ground_state": {"method": "r²SCAN+U", "program": "dft", "energy_above_hull_meV_per_atom": 60, "magnetic_order": "antiferromagnetic"}, "notes_on_the_results": {"notes": ["The Born charges, as means over directions and each element's atoms, are 3.56 for Fe, 3.38 for In, 3.38 for Al and −2.28 for O. A line's dipole needn't follow from the mean Born charges, since their principal values run from −3.03 to −1.71 for O."]}, "run_times": {"this_property": ["r²SCAN+U finite-difference Γ-point phonons with their ground state (20 atoms, 72 k-points, spin-polarised): 7.3 min on 16 vCPUs (AMD EPYC).", "r²SCAN+U single point with Berry-phase polarisation, 61 runs (20 atoms, 144 k-points, spin-polarised): 18 to 95 s each on 16 vCPUs, summing to 31 min.", "HSE06 single point (20 atoms, 24 k-points, spin-polarised): 69 s on 16 vCPUs (Intel Xeon).", "HSE06 DFPT permittivity and Born charges with their ground state (20 atoms, 24 k-points, further k-points of its own for the field's response, spin-polarised): 12 min on 32 vCPUs (Intel Xeon).", "Together these used 17 vCPU-hours."]}}